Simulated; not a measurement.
{"property": "capture of carriers at a defect's level", "host": "wurtzite GaN", "formula": "GaN", "space_group": "P6_3mc", "defect": "a vacancy of N", "symbol": "v_N", "level": "(+1/0)", "series": ["Capture at the levels of v_N in wurtzite GaN", "Capture at the (+1/0) level of v_N in wurtzite GaN, alone and with a neighbouring defect", "Capture at the (+1/0) level of defects on a site of N in wurtzite GaN", "Capture at the (+1/0) level of a vacancy on an anion's site, in several hosts"], "method": "Every value is calculated by DFT, and not measured, in our plane-wave PAW DFT code. Each is under its method's name: the screened hybrid HSE06; DD-r²SCAN, which is r²SCAN with a share of 1/ε∞ = 0.184 of unscreened exact exchange; the middle-range hybrid HISS; or plain r²SCAN, whose gap is too narrow. The cell has 156 sites, on r²SCAN's lattice, with one mean-value k-point and smooth cutoffs centred on 480 eV (HSE06 and HISS) and 510 eV (DD-r²SCAN and r²SCAN). Each charge's start came from a search of many sites, shapes and spins in r²SCAN and HSE06, on an earlier build. HSE06 relaxed those starts. To find two states that a downhill path joins, one charge's structure is then given the other charge and relaxed. Each method relaxed both states at those spins, and followed each along the line through the minima, with closed shells kept unpolarised. Lower electronic states were searched for at both minima's structures, and not at the other points. The points take a looser SCF tolerance than the default, which moved a test's energy by under 0.2 meV. Where the carrier leaves its orbital on the defect, the difference of the two curves is extended as a straight line. Levels have Kumagai and Oba's correction (Phys. Rev. B 89, 195205), and count from that method's own band edges. The ions beyond the cell are added, as a second vibration that a point charge displaces, to the relaxation energies, Huang–Rhys factors, light, barriers and cross-sections. Cross-sections follow Alkauskas, Yan and Van de Walle (Phys. Rev. B 90, 075202), on each method's anharmonic curves. All take HSE06's electron–phonon coupling with the bands within 26 meV of the edge, uncorrected for the cell's charge, and a point charge's Sommerfeld factor at HSE06's harmonic mean mass. That analysis is by our own code. There is no spin–orbit coupling, dispersion term, vibrational entropy or narrowing of the gap by vibrations.", "lab_check": {"result": "This kind missed most of the marks that were set before it was compared with measurements. Only its levels passed. The figures are HSE06's, mostly for Si, Ge and GaN, and no gate oxide or silicon nitride was checked.", "levels": "Passed in HSE06 and DD-r²SCAN, and missed in the other two. 55 of 57 were found, and missed by 0.13 eV on average (10% of the gap), and by up to 0.67. DD-r²SCAN's missed by 0.13, HISS's by 0.18 and r²SCAN's by 0.28. Differences within a host missed by 0.14 eV, which is 90% of their mean size, though those over 0.2 eV had the right sign in 93% of pairs. The only three in oxides (Ga₂O₃ and ZnO) were all about 0.4 eV too shallow (34 to 71% of their depth). HSE06's gaps of GaN and AlN are 8% too narrow, and the other hybrids' 5 to 16% too wide. Oxides' gaps may be further off.", "relaxation_energies": "Missed. 20 were too large by 0.17 eV on average (53% of the measured mean), as an offset and not a factor, and the other hybrids' were larger still. In GaN about 0.07 eV of that comes from how the measured ones are defined. Changes within a host were good to 28%, and those over 0.1 eV had the right sign in 96% of pairs. Ten phonon energies were 37% too low, largely as they leave out the ions beyond the cell.", "light": "Missed. All 16 energies were too low, by 0.45 eV on average (17%; DD-r²SCAN's missed by 12% and HISS's by 11%) and by up to 1.3 in ZnO, though changes over 0.2 eV within a host all had the right sign. Ten widths in GaN were within 11% on average, but their order was unreliable.", "cross_sections": "Missed badly. 30 of 44 got a value. The 16 that release under three times their relaxation energy were off by a median factor of 10, and by up to 10⁵. The other 14 were off by a median factor of about 6,000, and by up to 10¹⁰ or more, nearly all too low, as were all 7 at attractive centres.", "barriers": "Missed. The cross-sections' own had a value for only 11, which missed by 0.02 eV on average, or as much as their size. Of the 16 classical barriers on the curves, 8 were under 0.1 eV, and the rest were 0.12 to 2.3 eV. So a high barrier or a small cross-section here doesn't show that the real capture is slow."}, "known_error": "A random sample, of 69 levels of 25 defects, was repeated in HSE06 in a cell about twice as large, at one k-point. In gaps over 2 eV the levels moved by 0.3% of the gap on average, the relaxation energies by 1.5% of their mean and the barriers by 5% of theirs. In narrower gaps those were 1.3%, 7% and 27%, the last mostly in a few cases. Cross-sections typically moved under twofold, but at worst by over 10⁵ (in Ge). By the later, fuller set of those repeats, about one in nine distances between the minima, and one in seven Huang–Rhys factors, moved by 10% or more. Searching 26 crossings in all coordinates changed their barriers by about 20% of their mean, and lowered 5 by over 0.1 eV. In a small cell, VASP's HSE06 repeated 172 sums of the two relaxation energies to 0.3% of their mean in the wider gaps, and to 0.5% in the narrower. In one more it ended in another electronic state, and was 55% higher. A barrier that rests on an extended curve is rough. Searching 61 defects again, with three times the random moves, found a lower state at 7 of their 183 stable charges (4%).", "definitions": "Q is the mass-weighted distance along the straight line from the higher charge's minimum (x = 0) to the lower's (x = 1). A charge's relaxation energy is its energy at the other's structure above its own minimum. Its phonon energy is from the cell's curvature along Q about that minimum, and its Huang–Rhys factor counts the phonons in its relaxation. A barrier on the curves is the least classical energy at which the two states meet, with the carrier at its band's edge. Tunnelling or a crossing off the line can make a real activation energy far lower, and a repulsive centre's field adds to it. Marcus's is (released − λ)²/4λ, for the mean relaxation energy λ, where the two are within twofold. A capture is inverted if it releases more than the final charge's relaxation energy. Light's energies are vertical ones, between the level and that band's edge. They're given where they lie in the gap and both charges keep the carrier on the defect, and don't show that it glows. A width is at half height, for a Gaussian. It takes one vibration along the line for all those in the cell, and so is narrower than they would give wherever soft and stiff ones both take part. A cross-section is for direct capture by many phonons alone, into one final structure, and is the coefficient over √(3kT/m), with the density-of-states mass. It leaves out capture through excited or hydrogen-like states, other vibrations, Auger capture and light, so a real one can be far larger. The carrier is taken to be in its band, though many oxides trap holes by themselves. A host's atom between the sites, with an empty site beside it, has sometimes just swung aside by about 1 Å, with its bonds whole. A small v is a vacancy.", "notes_with_values_in_HSE06_unless_they_name_another_method": ["Some of these results are doubtful; see the notes after them."], "band_gap_eV": {"HSE06": 3.21, "DD-r²SCAN": 3.69, "HISS": 4.06, "r²SCAN": 2.36}, "level_above_valence_band_eV": {"HSE06": 3.1, "DD-r²SCAN": 3.3, "HISS": 3.62, "r²SCAN": 2.43}, "distance_between_the_minima_u½Å": {"HSE06": 2.92, "DD-r²SCAN": 2.97, "HISS": 3.0, "r²SCAN": 2.88}, "longest_move_of_an_atom_Å": {"HSE06": 0.16, "DD-r²SCAN": 0.16, "HISS": 0.17, "r²SCAN": 0.15}, "part_of_each_relaxation_energy_from_ions_beyond_the_cell_eV": 0.14, "states": [{"charge": 1, "net_spin_μB": 0, "structure_in_HSE06": "A 4-fold site of N is empty.", "relaxation_energy_eV": {"HSE06": 0.79, "DD-r²SCAN": 0.82, "HISS": 0.89, "r²SCAN": 0.73}, "phonon_energy_meV": {"HSE06": 25, "DD-r²SCAN": 25, "HISS": 26, "r²SCAN": 24}, "Huang_Rhys_factor": {"HSE06": 27.0, "DD-r²SCAN": 28.0, "HISS": 30.0, "r²SCAN": 26.0}}, {"charge": 0, "net_spin_μB": 1, "structure_in_HSE06": "A 4-fold site of N is empty.", "relaxation_is_a_rough_one_from_an_extended_curve_in": "HSE06, DD-r²SCAN, HISS and r²SCAN", "relaxation_energy_eV": {"HSE06": 0.73, "DD-r²SCAN": 0.72, "HISS": 0.81, "r²SCAN": 0.64}, "phonon_energy_meV": {"HSE06": 25, "DD-r²SCAN": 25, "HISS": 26, "r²SCAN": 24}, "Huang_Rhys_factor": {"HSE06": 25.0, "DD-r²SCAN": 25.0, "HISS": 27.0, "r²SCAN": 23.0}}], "electron_capture": {"reaction": "v_N(+1) + e⁻ → v_N(0)", "centre": "attractive", "energy_released_eV": {"HSE06": 0.11, "DD-r²SCAN": 0.39, "HISS": 0.43, "r²SCAN": -0.07}, "barrier_rests_on_an_extended_curve_in": "HSE06, DD-r²SCAN and HISS", "barrier_on_the_curves_eV": {"DD-r²SCAN": 0.04, "HISS": 0.05}, "Marcus's_barrier_eV": {"HSE06": 0.14, "DD-r²SCAN": 0.05, "HISS": 0.05, "r²SCAN": 0.21}, "absorbed_light_that_frees_the_carrier_eV": {"HSE06": 0.9, "DD-r²SCAN": 1.22, "HISS": 1.32, "r²SCAN": 0.67}, "doubts_on_the_cross_section": "An attractive centre often captures much faster through its hydrogen-like states.", "direct_multiphonon_cross_section_at_300_K_cm²": {"HSE06": 1.8e-17, "DD-r²SCAN": 1e-15, "HISS": 8.3e-16, "r²SCAN": 7.8e-19}, "its_range_among_the_hybrids_in_decades": 1.7, "in_HSE06": {"coupling_eV_per_u½Å": 0.0086, "coupling_taken_at": "v_N(0)", "Sommerfeld_factor_at_300_K": 7.4, "coefficient_at_300_K_cm³_per_s": 4.7e-10, "cross_section_cm²": {"150 K": 1.6e-18, "450 K": 4.3e-17}, "its_activation_energy_near_300_K_eV": 0.07}}, "hole_capture": {"reaction": "v_N(0) + h⁺ → v_N(+1)", "centre": "neutral", "energy_released_eV": {"HSE06": 3.1, "DD-r²SCAN": 3.3, "HISS": 3.62, "r²SCAN": 2.43}, "Marcus's_barrier_eV": {"HSE06": 1.81, "DD-r²SCAN": 2.06, "HISS": 2.28, "r²SCAN": 1.11}, "emitted_light_eV": {"HSE06": 2.31, "DD-r²SCAN": 2.47, "HISS": 2.74, "r²SCAN": 1.7}, "its_width_at_0_K_eV": {"HSE06": 0.41, "DD-r²SCAN": 0.41, "HISS": 0.43, "r²SCAN": 0.39}, "doubts_on_the_cross_section": "In HSE06 the capture releases over three times its relaxation energy, where one vibration gives far too little, and other routes usually take over.", "direct_multiphonon_cross_section_at_300_K_cm²": {"HSE06": "under 1e-24", "DD-r²SCAN": "under 1e-24", "HISS": "under 1e-24", "r²SCAN": "under 1e-24"}, "in_HSE06": {"coupling_eV_per_u½Å": 0.017, "coupling_taken_at": "v_N(0)", "Sommerfeld_factor_at_300_K": 1.0}}, "agreement_between_methods": {"the_level_lies": {"in the gap's upper half": "HSE06, DD-r²SCAN and HISS", "outside the gap": "r²SCAN"}, "the_lower_barrier_on_the_curves_is": {"the electron's": "HSE06, DD-r²SCAN, HISS and r²SCAN"}, "the_electron's_capture_is": {"not inverted": "HSE06, DD-r²SCAN, HISS and r²SCAN"}, "the_hole's_capture_is": {"inverted": "HSE06, DD-r²SCAN, HISS and r²SCAN"}, "range_of_λ_among_the_hybrids_as_percent_of_its_mean": 11}, "atoms_in_HSE06": {"orbital_that_takes_the_carrier": "By Löwdin's projections at x = 0.5 and one k-point, which can make like atoms differ, it has 14% on Ga2 (mostly p), 14% on Ga4 (mostly p), 13% on Ga1 (mostly p) and 12% on Ga3 (mostly p), and 9% on the half of the atoms that is furthest from the defect.", "bonds_and_near_distances_that_change_most_Å_from_+1_to_0": ["Ga3–Ga4 3.248 → 2.957", "Ga1–Ga2 3.207 → 2.929", "Ga1–Ga4 3.244 → 3.163", "N1–Ga2 1.927 → 1.996", "Ga1–N5 1.928 → 1.995", "Ga3–N4 1.935 → 2.000", "N3–Ga4 1.917 → 1.965", "N6–Ga4 1.917 → 1.964", "Ga5–N2 1.981 → 1.936"], "shortest_distances_between_a_vacancy's_neighbours_Å": ["Ga–Ga 3.21 → 2.93 (3.18 in the perfect crystal)", "Ga–Ga 3.25 → 2.96 (3.18 in the perfect crystal)", "Ga–Ga 3.21 → 3.14 (3.18 in the perfect crystal)", "Ga–Ga 3.21 → 3.14 (3.18 in the perfect crystal)", "Ga–Ga 3.24 → 3.16 (3.18 in the perfect crystal)", "Ga–Ga 3.25 → 3.17 (3.18 in the perfect crystal)"], "columns": "atom | place at x = 0, in Å from the defect's middle | move to x = 1, in Å | moments at x = 0 and 1, in μB", "nearest_atoms": ["Ga1 | -1.60 -0.93 0.65 | 0.14 -0.04 0.03 | 0.00 0.13", "Ga2 | 1.60 -0.93 0.65 | -0.14 -0.04 0.03 | 0.00 0.14", "Ga3 | 0.00 1.85 0.65 | 0.00 -0.05 -0.13 | 0.00 0.12", "Ga4 | 0.00 0.00 -2.02 | 0.00 0.11 0.11 | 0.00 0.14", "N1 | 3.16 0.00 0.00 | -0.07 -0.03 0.02 | 0.00 0.00", "N2 | 0.00 1.83 -2.58 | 0.00 0.08 -0.07 | 0.00 0.06", "N3 | 1.59 -0.92 -2.58 | -0.03 0.02 0.02 | 0.00 0.01", "N4 | 0.00 1.83 2.58 | 0.00 -0.02 -0.07 | 0.00 0.00", "N5 | -3.16 0.00 0.00 | 0.07 -0.03 0.03 | 0.00 0.00", "N6 | -1.59 -0.92 -2.58 | 0.03 0.02 0.02 | 0.00 0.01", "Ga5 | 0.00 1.84 -4.56 | -0.01 0.02 -0.03 | 0.00 0.01"]}, "curves_in_HSE06": {"columns": "x | Q in u½Å | the cell's energy in eV above its own minimum, of v_N(+1) | of v_N(0). Brackets mark a point that the curve leaves out, as one charge's electrons are changing their state there or before it, and a dash one that wasn't obtained.", "points": ["-2.03 | -5.94 | 2.597 | (3.184)", "-1.49 | -4.34 | 1.398 | (1.981)", "-0.97 | -2.83 | 0.598 | (1.168)", "-0.47 | -1.36 | 0.139 | (0.671)", "0.00 | 0.00 | 0.000 | (0.433)", "0.25 | 0.73 | 0.040 | (0.300)", "0.50 | 1.46 | 0.162 | 0.145", "0.75 | 2.19 | 0.365 | 0.038", "1.00 | 2.92 | 0.650 | 0.000", "1.48 | 4.34 | 1.436 | 0.155", "1.94 | 5.68 | 2.478 | 0.615", "2.41 | 7.03 | 3.812 | 1.416", "2.87 | 8.40 | 5.476 | 2.622"]}, "host_crystal": {"primitive_cell_Å": ["3.1839 0.0000 0.0000", "-1.5920 2.7574 0.0000", "0.0000 0.0000 5.1846"], "supercell_matrix": [[3, -1, 1], [-2, -3, 2], [1, -2, -2]], "nearest_image_Å": 12.6, "means_over_directions_in_r²SCAN": {"optical_permittivity": 5.43, "static_permittivity": 9.95, "mean_longitudinal_optical_phonon_meV": 91}, "masses_of_one_band_and_valley_in_HSE06": {"electron": {"density_of_states": 0.2, "harmonic_mean": 0.2}, "hole": {"density_of_states": 1.4, "harmonic_mean": 0.51}}}, "notes_on_the_results": {"notes_with_values_in_HSE06_unless_they_name_another_method": ["In r²SCAN the level lies outside the gap, so one of the two charges would give up its carrier to a band."]}, "run_times": ["HSE06 relaxation and search for lower electronic states in our DFT code, 3 runs (155 atoms): 20 to 25 s each on one H200.", "HSE06 in our DFT code: both charges' relaxations, the points of both curves, and the searches for lower electronic states (155 atoms): 164 s on one H200.", "HSE06 relaxation of the perfect supercell, and band edges in the primitive cell, in our DFT code (156 atoms): 19 s on one H200.", "HSE06 electron–phonon couplings with the band edges in our DFT code (155 atoms): 79 s on one H200.", "DD-r²SCAN in our DFT code: both charges' relaxations, the points of both curves, and the searches for lower electronic states (155 atoms): 206 s on one H200.", "DD-r²SCAN relaxation of the perfect supercell, and band edges in the primitive cell, in our DFT code (156 atoms): 17 s on one H200.", "HISS in our DFT code: both charges' relaxations, the points of both curves, and the searches for lower electronic states (155 atoms): 211 s on one H200.", "HISS relaxation of the perfect supercell, and band edges in the primitive cell, in our DFT code (156 atoms): 28 s on one H200.", "r²SCAN in our DFT code: both charges' relaxations, the points of both curves, and the searches for lower electronic states (155 atoms): 478 s on 32 vCPUs (AMD EPYC).", "r²SCAN relaxation of the perfect supercell, and band edges in the primitive cell, in our DFT code (156 atoms): 12 s on one H200."]}